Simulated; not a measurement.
{"formula": "AsOF", "space_group": "Pna2_1", "property": "relaxed structure and formation energy", "method": {"name": "r²SCAN+rVV10", "program": "dft", "known_error": "On crystals of molecules or chains in our tests, it missed measured formation enthalpies by 0.07 eV per atom and volumes by 3% on average; but in 131 F-rich crystals, r²SCAN+rVV10, mostly without a U, made every volume smaller than the measured one, by 6% on average. Its competing phases and elements may have used any of our builds. Put on one zero, their energies agreed within 0.13 meV per atom in nine of ten, but about one magnetic run in fifty ended in another state."}, "notes": ["A learned potential took the relaxation's first steps, and DFT finished it. No distortion of lower symmetry was looked for, except any that an order of spins or orbitals brings, so the crystal may be unstable against one.", "The hull is built from a list of measured and predicted phases of these elements, in the same method. Most of those were relaxed by a learned potential and then loosely by DFT, which in a few left the potential's cell as it was.", "The formation energy is relative to grey As, O₂ molecules and F₂ molecules.", "The gap in r²SCAN+rVV10 is typically 20 to 30% too narrow, by our tests."], "values": {"formation_energy_eV_per_atom": -1.73, "energy_above_hull_meV_per_atom": 18, "cohesive_energy_eV_per_atom": 4.0, "band_gap_eV": 4.5, "gap_is_direct": false, "least_direct_gap_eV": 4.69, "density_g_per_cm3": 3.75, "volume_Å3_per_atom": 16.23, "magnetic_order": "none", "dimensions_of_bonding": 1, "is_polar": true, "nearest_neighbours_Å": {"As–F": 1.77, "As–O": 1.78}, "neighbours": {"As": "1 F at 1.77 Å and 2 O at 1.78 and 1.80 Å [AsFO₂ trigonal pyramid]", "O": "2 As at 1.78 and 1.80 Å (124° apart)", "F": "1 As at 1.77 Å"}, "lowest_mixture_of_other_formulas": [{"formula": "As2O3", "space_group": "P2_1/c", "share_of_atoms": 0.556, "formation_energy_eV_per_atom": -1.299, "structure_is_from": "the Materials Project"}, {"formula": "AsF3", "space_group": "Pna2_1", "share_of_atoms": 0.444, "formation_energy_eV_per_atom": -2.296, "structure_is_from": "the Materials Project"}], "energy_above_that_mixture_meV_per_atom": 12}, "structure": {"cell": {"a": 5.852, "b": 7.756, "c": 4.292}, "sites": [["As", "4a", 0.1752, 0.0692, 0], ["O", "4a", 0.0942, 0.9219, 0.2966], ["F", "4a", 0.1008, 0.2527, 0.2228]], "relaxed_in": "r²SCAN+rVV10", "before_relaxation": {"source": "a calculated one from the Alexandria database", "space_group": "Pna2_1", "cell": {"a": 6.602, "b": 7.715, "c": 4.516}, "sites": [["As", "4a", 0.1507, 0.0776, 0], ["O", "4a", 0.0915, 0.9327, 0.3007], ["F", "4a", 0.0715, 0.2717, 0.1908]]}}, "notes_on_the_results": {"notes": ["Through its 2 O and 1 F, As shares corners with 2 As (As–O–As 124°).", "The strongest bonds, judged by their lengths, form chains, and the shortest contact between those is O–F at 2.87 Å.", "The crystal lies 18 meV per atom above another structure of this formula, one from Alexandria in space group Cc. That structure has a formation energy of −1.747 eV per atom and 15.8 Å³ per atom, and is listed with 6 atoms in its primitive cell. On its own mesh of k-points, that structure's gap is 4.6 eV in r²SCAN+rVV10.", "No moments survive from a start with parallel spins.", "The band gap is indirect, from Γ to a point near k = (0.4, 0, 0). The least direct gap lies at a point near k = (0.25, 0, 0). Here k is in the reciprocal axes of the conventional cell."]}, "run_times": {"relaxation_and_ground_state": ["The learned potential PET-MAD, first guess at the structure, which DFT may not use (12 atoms): 15 s on 4 vCPUs (Intel Xeon).", "r²SCAN+rVV10 single point (12 atoms, 54 k-points, spin-polarised): 16 s on 4 vCPUs (AMD EPYC).", "r²SCAN+rVV10 relaxation, 2 runs (12 atoms): 9 s (48 k-points, 2 steps) and 32 s (54 k-points, 11 steps) on 4 vCPUs (AMD EPYC).", "r²SCAN+rVV10 relaxation (12 atoms, 200 k-points, 2 steps): 8 s on 16 vCPUs (AMD EPYC).", "r²SCAN+rVV10 single point with band energies (12 atoms, 48 k-points, bands at 87 k-points): 9 s on 16 vCPUs (AMD EPYC).", "r²SCAN+rVV10 single point with band energies (12 atoms, 48 k-points, bands at 18 k-points): 13 s on 4 vCPUs (AMD EPYC).", "Together these used 10 vCPU-minutes."]}}